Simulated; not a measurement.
{"formula": "KBa2AcO4", "space_group": "P2/m", "property": "band gap", "method": {"name": "HSE06, without phonons or spin–orbit coupling, but for the values that name the coupling", "program": "dft", "known_error": "In our tests on 150 semiconductors to which it gave 1 to 4 eV, HSE06 missed the measured gap by 0.3 eV on average, and was up to about 1 eV too narrow in ionic ones."}, "notes": ["The change that spin–orbit coupling makes to the gap is from HSE06 made self-consistent with it.", "In our tests on 16 gaps under 4 eV, HSE06 with the coupling was 0.2 eV narrower than measured on average, and it can be 1 eV narrower in an ionic crystal."], "values": {"band_gap_eV": 3.16, "gap_type": "direct", "valence_top_at": "Γ", "conduction_bottom_at": "Γ", "least_direct_gap_eV": 3.16, "band_gap_with_spin_orbit_eV": 3.09, "least_direct_gap_with_spin_orbit_eV": 3.09}, "structure": {"cell": {"a": 6.609, "b": 3.892, "c": 6.652, "beta": 108.37}, "sites": [["K", "1a", 0, 0, 0], ["Ba", "1f", 0, 0.5, 0.5], ["Ba", "1g", 0.5, 0, 0.5], ["Ac", "1e", 0.5, 0.5, 0], ["O", "2m", 0.2717, 0, 0.7665], ["O", "2n", 0.2805, 0.5, 0.2501]], "relaxed_in": "r²SCAN", "starting_structure": "a calculated one from the Alexandria database"}, "ground_state": {"method": "r²SCAN", "program": "dft", "energy_above_hull_meV_per_atom": 61, "band_gap_eV": 2.24, "band_gap_with_spin_orbit_eV": 2.17, "magnetic_order": "none"}, "run_times": {"this_property": ["HSE06 single point with band energies (8 atoms, 54 k-points, bands at 6 k-points): 26 s on 16 vCPUs (Intel Xeon).", "HSE06 single point (8 atoms, 45 k-points): 41 s on 16 vCPUs (Intel Xeon).", "HSE06+SOC single point (8 atoms, 45 k-points): 36 min on 16 vCPUs (Intel Xeon).", "Together these used 9.8 vCPU-hours."]}}